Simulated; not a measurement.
{"formula": "SrPdP", "space_group": "Pmc2_1", "property": "spin–orbit splittings at the band edges", "method": {"name": "r²SCAN with spin–orbit coupling", "program": "dft", "known_error": "In our tests on 11 semiconductors with no atom heavier than tellurium, r²SCAN's split-off energies were typically 5% under the measured ones (in Carrier and Wei, arXiv:cond-mat/0403409), while its gaps are usually too narrow, and its spin splittings have had only one test against measurement (Sakano et al., arXiv:1205.3005)."}, "notes": ["The bands, and so the gap, were made self-consistent with spin–orbit coupling, with no atom moved."], "caution": "The crystal's structure or ground state is in some doubt; see the notes after the results.", "values": {"r²SCAN_gap_without_the_coupling_eV": 0.1, "r²SCAN_gap_with_the_coupling_eV": 0.0}, "structure": {"cell": {"a": 4.563, "b": 8.48, "c": 6.821}, "sites": [["Sr", "2a", 0, 0.0979, 0], ["Sr", "2a", 0, 0.3749, 0.4517], ["Pd", "2b", 0.5, 0.153, 0.6872], ["Pd", "2b", 0.5, 0.3447, 0.0849], ["P", "2b", 0.5, 0.1223, 0.3245], ["P", "2b", 0.5, 0.4176, 0.7604]], "relaxed_in": "r²SCAN", "starting_structure": "a calculated one from the Alexandria database"}, "ground_state": {"method": "r²SCAN", "program": "dft", "energy_above_hull_meV_per_atom": 17, "magnetic_order": "none"}, "notes_on_the_results": {"notes": ["With the coupling any gap is under 0.05 eV in this functional, so there are no band edges to tell of.", "HSE06 with the coupling keeps a gap, of 0.50 eV.", "The remaining notes are on the crystal's structure and ground state.", "The crystal lies 17 meV per atom above another structure of this formula, one built by analogy with a form of SrPdAs, in space group P6_3/mmc.", "In r²SCAN, a gap as narrow as this crystal's is often half the real one, or less."]}, "run_times": {"this_property": ["r²SCAN+SOC single point with band energies (12 atoms, 60 k-points, with a search for the band edges over many further k-points): 2.4 min on 16 vCPUs (Intel Xeon)."]}}